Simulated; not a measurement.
{"formula": "CaAg3Rh4O12", "space_group": "Im-3", "property": "magnetic ground state among collinear orders", "method": {"name": "r²SCAN", "program": "dft", "known_error": "On oxides and halides that come out as metals without a U in our tests, it told rightly whether a magnet has a net moment or is an antiferromagnet in 25 of 44, and gave moments to 32 of 38 that have no magnetic order. Its competing phases and elements may have used any of our builds. Put on one zero, their energies agreed within 0.13 meV per atom in nine of ten, but about one magnetic run in fifty ended in another state."}, "notes": ["The moments are spins alone, and a site's is that within a sphere whose radius is about 0.4 of its atom's shortest bond.", "Without a U, r²SCAN can turn an insulating oxide or halide with moments into a metal.", "r²SCAN can give a metal moments that are too large, or that the real one lacks, and can choose the wrong order."], "caution": "Some of these results are doubtful; see the notes after them.", "structure": {"cell": {"a": 7.571}, "sites": [["Ag", "6b", 0, 0.5, 0.5], ["Ca", "2a", 0, 0, 0], ["Rh", "8c", 0.25, 0.25, 0.25], ["O", "24g", 0, 0.1748, 0.2959]], "relaxed_in": "r²SCAN", "starting_structure": "a calculated one from the Open Quantum Materials Database"}, "values": {"magnetic_order": "ferromagnetic", "kind_of_order_is_decided_in_this_method": false, "net_moment_μB_per_formula_unit": 0.94, "magnetisation_T": 0.05, "site_moments_μB": {"Rh": 0.14}, "spin_polarisation_at_fermi_level_percent": -73, "list_of_orders": [{"order": "parallel spins", "energy_meV_per_magnetic_atom": 0}, {"order": "no moments", "energy_meV_per_magnetic_atom": 4.6}]}, "ground_state": {"method": "r²SCAN", "program": "dft", "energy_above_hull_meV_per_atom": 24}, "notes_on_the_results": {"notes": ["By their coarse meshes of k-points, the list's energies can be several meV off.", "The polarisation is averaged over about 0.1 eV, and is negative since it favours the minority spin.", "The magnetic order is undecided, since the lowest states are too close to rank with confidence. One of them has no moments, and the values are for another. The pairs that O bridges at over 140° are Rh–O–Rh at 3.79 Å (141°).", "No state is clearly lower than this one, of those found from eight collinear starts. The list's distances and energies, per Rh, are from rougher runs with fewer k-points, on the structure relaxed from parallel spins. With the full k-points, and relaxed only where that promised a gain, the best other state lies 3.7 meV per Rh higher. One rougher run, whose opposed spins are slight within the atomic spheres, ended 2.6 meV per Rh above parallel spins, and isn't counted among the other states.", "It isn't a half-metal: the majority spin has a gap of 0.28 eV, but the Fermi level lies 0.06 eV below it."]}}